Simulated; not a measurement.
{"formula": "Sr8AuAs5", "space_group": "I-4", "property": "Mössbauer parameters", "of": {"nucleus": "197Au"}, "method": {"name": "r²SCAN+rVV10", "program": "dft", "known_error": "Those of linear gold(I) were 11 to 38% too small, and those of square-planar gold(III) up to 1.9 mm/s off, most of all where the measured one is near zero."}, "notes": ["Spin–orbit coupling is left out, which can move the gradients at and beside Au. In our tests it moved some heavy elements' by next to nothing, and Bi's in Bi₂Se₃ by over half.", "The line was fitted to shifts from −1.47 to +2.45 mm/s, so one outside that range may be further off.", "The remaining notes are on the crystal's structure and ground state.", "The gap in r²SCAN+rVV10 is typically 20 to 30% too narrow, by our tests.", "With spin–orbit coupling a gap in r²SCAN+rVV10 is usually too narrow, so it needn't be nearer the real one than the gap without."], "values": {"sites": {"Au": {"isomer_shift_mm_per_s": null, "quadrupole_splitting_mm_per_s": -0.25, "Vzz_1e21_V_per_m2": -2.35, "asymmetry": 0, "Vzz_axis": "along c"}}}, "structure": {"cell": {"a": 9.461, "c": 9.386}, "sites": [["Sr", "8g", 0.0706, 0.1878, 0.3157], ["Sr", "8g", 0.0733, 0.3311, 0.9449], ["Au", "2a", 0, 0, 0], ["As", "2c", 0, 0.5, 0.25], ["As", "8g", 0.133, 0.2518, 0.6302]], "relaxed_in": "r²SCAN+rVV10", "starting_structure": "a calculated one from the Alexandria database"}, "ground_state": {"method": "r²SCAN+rVV10", "program": "dft", "energy_above_hull_meV_per_atom": 0, "magnetic_order": "none"}, "notes_on_the_results": {"notes": ["The parameters are for atoms at rest. Velocities are for the γ ray of 77.3 keV. The splitting has the sign of eQVzz, for the ground level's tabulated quadrupole moment Q of +547 mb (Stone, IAEA, INDC(NDS)-0833, 2021).", "At Au the isomer shift comes out as +8.47 mm/s.", "By Löwdin's projections in the DFT code, Au's d orbitals hold 9.78 electrons, and dxy + dx²−y² − (dxz + dyz)/2 − dz² is −0.01, with z along the axis of Vzz. These counts move charge from anions to cations, so they compare only between sites with like neighbours, and to about 0.03 electron. A positive imbalance makes Vzz more positive, but uneven p orbitals, which aren't counted, often outweigh it.", "The isomer shift is against a source in Pt, from the density at the nucleus by a straight line that is fitted to the measured shifts of 12 sites. It misses those by nearly a fifth of their range, so the shift isn't given as a value."]}, "run_times": {"this_property": ["r²SCAN+rVV10 single point with electric field gradients (14 atoms, 96 k-points): 24 s on 4 vCPUs (Intel Xeon).", "r²SCAN+rVV10 single point (14 atoms, 96 k-points): 29 s on 4 vCPUs (AMD EPYC).", "Together these used 3.5 vCPU-minutes."]}}